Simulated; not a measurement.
{"formula": "Mn2CoSn", "space_group": "Imm2", "property": "vacancy", "of": {"defect": "Mn vacancy", "site": ["Mn", "2b", 0, 0.5, 0.2531], "charge": 0}, "method": {"name": "r²SCAN supercell, relaxed in a fixed cell", "program": "dft", "known_error": "In 25 pure metals the vacancy's energy was 0.3 eV from the measured one on average and up to 1.1 eV off; no alloy or metallic compound was checked, and of magnetic compounds only two oxides, whose O vacancies were 0.3 and 0.9 eV too high."}, "notes": ["It is in an antiferromagnetic supercell of 64 atoms that repeats every 10.8 Å.", "In the compound the chemical potential of Mn is at most its element's, and wherever it is lower, the vacancy costs less by as much.", "An element's sites are numbered in the order in which the structure lists them.", "The values leave out spin–orbit coupling.", "The remaining notes are on the crystal's structure and ground state.", "r²SCAN puts the magnetic metals Cr, Fe and Co too low in energy beside many of their compounds, so one that has been made can seem unstable, most of all where that element is among its competing phases. r²SCAN puts grey tin, the reference for Sn, about 0.1 eV per atom too far below white tin, the metal (against the real difference in Mehl et al., arXiv:2010.07168). So a metal's formation energy can be about 0.1 eV too high for each Sn atom, as our fit to measured intermetallics also finds, with a wide scatter. That changes its energy above the hull only where elemental Sn is a competing phase.", "r²SCAN can give a metal moments that are too large, or that the real one lacks, and can choose the wrong order.", "r²SCAN's large moments on Mn made several metals' volumes over 5% too large in our tests."], "caution": "The crystal's structure or ground state is in some doubt; see the notes after the results.", "values": {"formation_energy_with_its_atom_put_in_its_element_eV": 0.47, "the_same_with_no_atom_moved_eV": 0.82, "element_as": "antiferromagnetic δ-Mn (space group Im-3m, lower in r²SCAN than its usual form)", "change_of_net_moment_muB": 3.3}, "structure": {"cell": {"a": 3.53, "b": 4.175, "c": 8.188}, "sites": [["Mn", "2a", 0, 0, 0], ["Mn", "2b", 0, 0.5, 0.2531], ["Co", "2a", 0, 0, 0.515], ["Sn", "2b", 0, 0.5, 0.7606]], "relaxed_in": "r²SCAN", "starting_structure": "a calculated one from the Materials Project"}, "ground_state": {"method": "r²SCAN", "program": "dft", "energy_above_hull_meV_per_atom": 142, "magnetic_order": "antiferromagnetic"}, "notes_on_the_results": {"notes": ["Of the sites that DFT relaxed, the cheapest is Mn2.", "Relaxing moves the nearest atoms: 4 Co by 0.07 Å outwards on average; 4 Mn by between 0.09 Å inwards and 0.07 Å outwards; 4 Sn by 0.15 Å inwards on average.", "A learned potential (PET-OMat) gave DFT its first guesses, and found no other low minimum by pushing the atoms around this vacancy. Also relaxed: Mn1, 0.14 eV higher (its largest move is Sn's 0.52 Å and its shortest new contact is Mn–Sn at 3.26 Å).", "The remaining notes are on the crystal's structure and ground state.", "The crystal's relaxation began in space group F-43m with 4 atoms in the primitive cell, and didn't keep that symmetry.", "Against the structure on which the magnetic orders were first compared, the lowest one's relaxation strains the crystal by up to 26.4% and shifts atoms by up to 0.05 Å."]}, "run_times": {"this_property": ["The learned potential PET-OMat, relaxations of a supercell with a vacancy (63 atoms, 2 defect positions): 71 s on 16 vCPUs (AMD EPYC).", "r²SCAN relaxation in a fixed cell, 4 runs (16 k-points, spin-polarised): from 2.0 min (64 atoms, 4 steps) to 4.9 min (63 atoms, 9 steps) on 16 vCPUs (AMD EPYC), summing to 12 min.", "r²SCAN single point, 5 runs (spin-polarised): from 22 s (8 atoms, 1,152 k-points) to 7.5 min (63 atoms, 144 k-points) on 16 vCPUs (AMD EPYC), summing to 16 min.", "r²SCAN single point (8 atoms, 128 k-points, spin-polarised): 14 s on 4 vCPUs (AMD EPYC).", "Together these used 7.8 vCPU-hours.", "Its runs, timed or not, include those on the perfect crystal, but not any shared ones behind its element's energy."]}}